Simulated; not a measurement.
{"fragment": "AlH3", "formula": "AlH3", "face": "RuAl(100)", "about": "Part of a network of reactions for the thermal atomic layer deposition of RuAl on itself. The slab was cut from the crystal at rev-vdW-DF2's lattice (a = 2.993 Å), and is 8.8 Å thick, with its lowest 57% of atoms held and Al outermost. In rev-vdW-DF2 it had the lowest surface energy of 8 endings of 5 low-index faces that aren't polar, each in its smallest cell, at chemical potentials midway between those of the film's equilibria with its two neighbouring solids. In rev-vdW-DF2's tests of this slab with Cl, CO and an adatom, a finer k-mesh than the energies' moved an energy of adsorption by up to 0.02 eV (0.9%), a wider cell (where the site was the same) by 0.02 eV (0.9%), and more held layers by 0.02 eV (1.2%), where the percentages are of those energies' mean size.", "method": "Plane-wave PAW DFT. rev-vdW-DF2 made the structures and vibrations, from starts that learned potentials proposed, and r²SCAN+rVV10, optB88-vdW and RPBE are single points on those structures. optB88-vdW is close kin to rev-vdW-DF2, so their agreement shows little, and RPBE has no dispersion, so it binds large fragments too weakly. A star marks what is adsorbed. Each fragment is alone in its cell on a clean face, where a film that grows is crowded and rough. Energies are electronic, with no zero-point energy unless they say so. The slab is Al48Ru36, with its lowest 48 atoms held, in a cell of 1.07 nm² by 25 Å, with a dipole correction. Its k-mesh is 2×2 shifted for structures and 3×3 for energies, which are extrapolated from a Gaussian smearing of 0.2 eV. Each energy had a search for lower electronic states. rev-vdW-DF2's also tested for a magnet, and the other methods have spin only where it found one. Free molecules and solids were relaxed in rev-vdW-DF2 too, in cells and meshes of their own, and each method has one cutoff for them and the slab. Atoms count as bonded within 1.22 times the sum of their covalent radii plus 0.1 Å, and hollows of different stacking aren't told apart. Wavenumbers are with the slab held still, so by the reduced mass the stretch of a bond to one of its atoms is too low, by up to about half where that atom is much the lighter.", "search": "The learned potential PET-MAD relaxed 32 starts, which were made by docking it at random sites. It then tried 16 changes to the lowest. Another learned potential relaxed 96 more starts. DFT relaxed 3 of the proposed structures.", "known_errors": ["Against 9 binding energies of H, O and small molecules on Ru, Rh and Ir, derived from measurements, the mean absolute error was 0.33 eV (29% of the mean size) in rev-vdW-DF2, 0.49 (43%) in r²SCAN+rVV10, 0.33 (29%) in optB88-vdW and 0.29 (25%) in RPBE. In rev-vdW-DF2, all of them were too strong. RPBE's error is mostly that of NH₃ and two alkanes, which it binds too weakly or not at all. In rev-vdW-DF2, 7 differences between them of over 0.2 eV (0.61 on average) were 25% off, and 100% had the right sign. So rev-vdW-DF2 missed our pass mark (0.2 eV and 25%, with differences under 50% off and 85% right in sign). Trends between faces are barely tested. No measured case had a halogen, a precursor or a large ligand, or was on Mo or a compound.", "In all 26 whole reactions that were checked against tabulated enthalpies (of metal halides, carbonyls and RuO₄), all four methods put the way from the gaseous precursor to the film too far uphill, by a mean 1.6 to 1.9 eV a molecule (47% to 57% of the mean size). Their spread doesn't show this error, and how it's shared among the steps is unknown.", "A random 75 early fragments were searched again, about three times as hard and from another seed. In rev-vdW-DF2 that found a state over 0.1 eV lower (3% of a mean formation energy) in 6 of them, by at most 0.8 eV. The larger ones among them had had about 50 to 65 starts on PET-MAD, where later ones have 112."], "first_starts_that_became_something_else_on_PET-MAD": {"AlH2* + H*": 6}, "adsorption_energy_eV": {"reaction": "AlH3(g) → AlH3*", "rev-vdW-DF2": -2.41, "r²SCAN+rVV10": -2.67, "optB88-vdW": -2.37, "RPBE": -2.03, "range": "0.64 eV, 27% of their mean size (0.30 eV without RPBE)", "signs": "agree"}, "formation_energy_eV": {"reaction": "Al(solid) + 1.5 H2(g) → AlH3*", "rev-vdW-DF2": -1.03, "r²SCAN+rVV10": -1.12, "optB88-vdW": -1.17, "RPBE": -0.73, "range": "0.44 eV, 43% of their mean size (0.14 eV without RPBE)", "signs": "agree"}, "desorption": {"about": "Whole, by detailed balance with an ideal gas, assuming that every collision sticks with no barrier, on 15 sites a nm². It may react sooner. The adsorbate's atoms vibrate harmonically on a rigid slab, with imaginary modes and those under 50 cm⁻¹ raised to that, which understates the entropy of what is loosely bound.", "°C": [200, 300, 400], "rev-vdW-DF2_zero_point_change_on_adsorbing_eV": 0.11, "free_energy_of_adsorption_at_10_Pa_eV": {"rev-vdW-DF2": [-1.13, -0.88, -0.62], "r²SCAN+rVV10": [-1.39, -1.13, -0.88], "optB88-vdW": [-1.09, -0.84, -0.58], "RPBE": [-0.74, -0.49, -0.24]}, "log10_rate_constant_per_s": {"rev-vdW-DF2": [-7.9, -3.6, -0.6], "r²SCAN+rVV10": [-10.6, -5.8, -2.5], "optB88-vdW": [-7.4, -3.2, -0.3], "RPBE": [-3.7, -0.2, 2.3], "range": [6.9, 5.6, 4.8], "range_without_RPBE": [3.2, 2.6, 2.2]}}, "in_rev-vdW-DF2": {"bonded": "Al to 4 Al and 1 Ru; H to 1 Al (×2)", "bonds_to_the_slab_Å": {"Al1–Al(s)": [2.59, 2.59, 2.94, 2.94], "Al1–Ru(s)": [2.62], "H3–Al(s)": [1.78], "H4–Al(s)": [1.79]}, "own_bonds_Å": {"Al1–H2": 1.6, "Al1–H3": 1.74, "Al1–H4": 1.74}, "bader_charge_e": -0.41, "bader_charges_e": {"Al1": 2.0, "H2": -0.71, "H3": -0.85, "H4": -0.85}, "work_function_eV": {"clean": 3.36, "with_it": 3.84}, "d_band_centre_of_the_bonded_atoms_when_clean_eV": -1.24, "largest_move_of_a_slab_atom_Å": 0.32, "wavenumbers_cm-1": "191 211 270 399 448 602 682 1168 1262 1312 1318 1811", "poses_and_their_eV_above_it_on_the_structures_mesh": [["Al to 4 Al and 1 Ru; H to 1 Al (×2)", 0.0], ["Al to 4 Al and 1 Ru; H to 1 Al (×3)", 0.09]], "structure_Å": "Al1 0.00 0.00 1.67; H2 -0.57 -0.86 2.90; H3 -0.44 1.67 1.89; H4 1.71 0.23 1.89; Ru(s) -0.14 -0.21 -0.94; Al(s) -0.59 2.00 0.14; Al(s) 2.08 0.23 0.14; Al(s) -2.33 -0.67 0.00; Al(s) 0.28 -2.41 0.00"}, "run_times": ["a search for a fragment's poses with the learned potential PET-MAD (88 atoms): 100 s on 16 vCPUs (AMD EPYC).", "relaxations with a learned potential, and not DFT (88 atoms): 7 s on one shared H100.", "rev-vdW-DF2 relaxation of a slab, 4 runs (84 to 88 atoms): 28 to 93 s each on 16 vCPUs (AMD EPYC).", "rev-vdW-DF2 single point on a slab, with a search for lower electronic states, 3 runs (84 to 88 atoms): 19 to 230 s each on 16 vCPUs (AMD EPYC).", "r²SCAN+rVV10 single point on a slab, with a search for lower electronic states, 2 runs (84 to 88 atoms): 89 to 165 s each on 16 vCPUs (AMD EPYC).", "optB88-vdW single point on a slab, with a search for lower electronic states, 2 runs (84 to 88 atoms): 42 to 57 s each on 16 vCPUs (AMD EPYC).", "RPBE single point on a slab, with a search for lower electronic states, 2 runs (84 to 88 atoms): 21 to 38 s each on 16 vCPUs (AMD EPYC).", "rev-vdW-DF2 force constants of an adsorbate by finite differences in the DFT code (88 atoms): 303 s on 16 vCPUs (AMD EPYC)."]}